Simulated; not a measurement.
{"formula": "Gd2Mo2O7", "space_group": "I4_1/a", "property": "vacancy", "of": {"defect": "Mo vacancy", "charge": 0}, "method": {"name": "r²SCAN+U (U = 2.7 eV on Mo) supercell, relaxed in a fixed cell", "program": "dft"}, "notes": ["Those differ slightly, which adds to the error of any difference between the runs, and can by itself fail a check.", "Only the neutral defect was calculated, though in a crystal with a gap a charged one may cost less.", "The remaining notes are on the crystal's structure and ground state.", "The gap in r²SCAN+U may be too narrow, but a U on Mo or W can also open a gap in a crystal that is really a metal.", "r²SCAN+U can choose the wrong magnetic order, or give one to a crystal that really has none.", "With a U, an order of the d orbitals can distort a crystal far more than it really does."], "values": {"formation_energy_with_its_atom_put_in_its_element_eV": null, "element_as": null, "change_of_net_moment_muB": null}, "structure": {"origin_choice": 2, "cell": {"a": 7.346, "c": 10.361}, "sites": [["Gd", "8c", 0, 0, 0], ["Mo", "8d", 0, 0, 0.5], ["O", "4a", 0, 0.25, 0.125], ["O", "8e", 0, 0.25, 0.4153], ["O", "16f", 0.2086, 0.0366, 0.6328]], "relaxed_in": "r²SCAN+U (U = 2.7 eV on Mo)", "starting_structure": "a calculated one from the Materials Project"}, "ground_state": {"method": "r²SCAN+U", "program": "dft", "energy_above_hull_meV_per_atom": 0, "magnetic_order": "ferromagnetic"}, "notes_on_the_results": {"notes": ["Its energy isn't settled. It changes the moments of atoms over 5.2 Å away by up to 0.6 μB, so the supercell has left the crystal's magnetic state. It changes how the orbitals are filled over 5.2 Å away, so the supercell has left the crystal's state. In a supercell of 88 atoms that repeats every 10.4 Å, the calculation gave 4.43 eV for the vacancy, against Mo's fitted energy. The cell's net moment changed by −6.00 μB. A lone vacancy's energy in this crystal may be very different, so nothing here counts as a value. A learned potential (PET-OMat) gave DFT its first guess. Three further starting structures for DFT had a new bond or two between the vacancy's anions. Those gave no clearly lower form.", "The remaining notes are on the crystal's structure and ground state.", "The crystal's relaxation began in space group Fd-3m with 22 atoms in the primitive cell, and didn't keep that symmetry."]}, "run_times": {"this_property": ["The learned potential PET-OMat, relaxations of a supercell with a vacancy (87 atoms, 1 defect position): 93 s on 16 vCPUs (AMD EPYC).", "r²SCAN+U relaxation in a fixed cell, 15 runs (16 k-points, spin-polarised): from 9.3 min (87 atoms, 13 steps) to 39 min (87 atoms, 30 steps) on 16 vCPUs, summing to 5.9 h.", "r²SCAN+U single point (22 atoms, 4×4×4 k-mesh, spin-polarised): 35 s on 4 vCPUs (AMD EPYC).", "r²SCAN+U single point, 3 runs (spin-polarised): from 13 s (22 atoms, 144 k-points) to 5.3 min (88 atoms, 36 k-points) on 16 vCPUs (AMD EPYC), summing to 8.9 min.", "r²SCAN+U relaxation in a fixed cell (87 atoms, 16 k-points, spin-polarised, 9 steps): 64 min on 16 vCPUs (AMD EPYC).", "Together these used 115 vCPU-hours.", "Its runs, timed or not, include those on the perfect crystal, but not any shared ones behind its element's energy."]}}